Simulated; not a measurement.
{"formula": "ScMg2Pd2Ga", "space_group": "Pmc2_1", "property": "electric field gradients and quadrupole couplings", "method": {"name": "r²SCAN", "program": "our DFT code", "known_error": "In our tests on 74 crystals, 83 quadrupole couplings of various elements lay typically 10% from the measured ones, and within 25% four times in five, though small ones can be far off."}, "notes": ["The gradients are for atoms at rest. Vzz is the tensor's principal value of largest size. A coupling is the size of eQVzz/h, for the isotope's tabulated quadrupole moment Q (Stone, IAEA, INDC(NDS)-0833, 2021). A site's number counts its element's sites in the structure's order."], "caution": "Some of these results are doubtful; see the notes after them.", "structure": {"cell": {"a": 3.816, "b": 8.299, "c": 6.806}, "sites": [["Sc", "2a", 0, 0.0775, 0], ["Mg", "2a", 0, 0.3172, 0.4009], ["Mg", "2b", 0.5, 0.4208, 0.0766], ["Pd", "2a", 0, 0.3707, 0.7874], ["Pd", "2b", 0.5, 0.1067, 0.2979], ["Ga", "2b", 0.5, 0.1862, 0.6775]], "relaxed_in": "r²SCAN", "starting_structure": "a calculated one from the Alexandria database"}, "values": {"sites": {"Sc": {"Vzz_1e21_V_per_m2": 1.44, "asymmetry": 0.9, "isotope": "45Sc", "quadrupole_coupling_size_MHz": 7.68, "highest_NQR_line_MHz": 1.5}, "Mg1": {"Vzz_1e21_V_per_m2": -1.16, "asymmetry": 0.5, "isotope": "25Mg", "quadrupole_coupling_size_MHz": 5.6, "highest_NQR_line_MHz": 1.61}, "Mg2": {"Vzz_1e21_V_per_m2": 0.79, "asymmetry": 0.98, "isotope": "25Mg", "quadrupole_coupling_size_MHz": 3.82, "highest_NQR_line_MHz": 1.01}, "Pd1": {"Vzz_1e21_V_per_m2": -4.43, "asymmetry": 0.76, "isotope": "105Pd", "quadrupole_coupling_size_MHz": 70.8, "highest_NQR_line_MHz": 19.5}, "Pd2": {"Vzz_1e21_V_per_m2": -7.79, "asymmetry": 0.06, "isotope": "105Pd", "quadrupole_coupling_size_MHz": 124, "highest_NQR_line_MHz": 37.2}, "Ga": {"Vzz_1e21_V_per_m2": -2.17, "asymmetry": 0.87, "Vzz_axis": "at 51° to its shortest bond (to Pd)", "isotope": "69Ga", "quadrupole_coupling_size_MHz": 8.98, "highest_NQR_line_MHz": 5.02}}}, "ground_state": {"method": "r²SCAN", "program": "our DFT code", "energy_above_hull_meV_per_atom": 55, "magnetic_order": "none"}, "notes_on_the_results": {"notes": ["By Löwdin's projections, Ga's p orbital along the axis of Vzz holds 0.98 electrons, and the two across it 0.92 each on average. These counts move charge from anions to cations, so they compare only between sites with like neighbours, and to about 0.03 electron. In our tests an imbalance of under 0.2 electron followed the gradient poorly.", "The gradient at Pd1 and Pd2 is what is left of large parts that cancel. In our repeats of gradients over 0.3 × 10²¹ V/m² that passed our other checks, our DFT code's and VASP's sizes differed by over a quarter at 3 of 36 sites of Pd and 12 of 55 of Pt.", "At Sc, Mg1, Mg2, Pd1 and Pd2, a coarser mesh of k-points may change the gradient by up to a quarter, or by 0.04 × 10²¹ V/m² where it is small.", "Where the asymmetry is near 1, Vzz's sign and axis say little."]}, "run_times": {"this_property": ["Our DFT code, r²SCAN single point with electric field gradients, 2 runs (12 atoms): 17 s (910 k-points) and 33 s (420 k-points) on 16 vCPUs.", "Our DFT code, r²SCAN single point (12 atoms, 420 k-points): 27 s on 16 vCPUs (Intel Xeon).", "Together these used 21 vCPU-minutes."]}}